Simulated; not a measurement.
{"formula": "BaCo2Sn8", "space_group": "Cccm", "property": "relaxed structure and formation energy", "method": {"name": "r²SCAN", "program": "dft", "known_error": "On alloys and other crystals with few anions or none in our tests, it missed measured formation enthalpies by 0.05 eV per atom and volumes by 1.5% on average. Its competing phases and elements may have used any of our builds. Put on one zero, their energies agreed within 0.13 meV per atom in nine of ten, but about one magnetic run in fifty ended in another state."}, "notes": ["A learned potential took the relaxation's first steps, and DFT finished it. No distortion of lower symmetry was looked for, except any that an order of spins or orbitals brings, so the crystal may be unstable against one.", "The values with spin–orbit coupling rest on a further run, with no atom moved. All the others leave it out.", "The hull is built from a list of measured and predicted phases of these elements, in the same method. Most of those were relaxed by a learned potential and then loosely by DFT, which in a few left the potential's cell as it was.", "In our tests the cohesive energies of 22 transition metals missed by 0.4 eV per atom on average, and a compound carries its elements' errors in proportion.", "The states at the Fermi level are averaged over about 0.1 eV.", "A label such as Sn1 counts that element's sites, in the structure's order.", "Our list of phases has no other structure of this formula, so none was compared.", "r²SCAN puts the magnetic metals Cr, Fe and Co too low in energy beside many of their compounds, so one that has been made can seem unstable, most of all where that element is among its competing phases. In our tests, the formation energies of CoSb, Co₂P, Zr₂Co, HfCo₂, FeGe, FeSi and Cr₃Si lay about 0.1 to 0.2 eV per atom above measured ones, but those of Pt's alloys with Cr or Fe (CrPt₃, FePt, FePt₃ and Fe₃Pt) lay about as far below. r²SCAN puts grey tin, the reference for Sn, about 0.1 eV per atom too far below white tin, the metal (against the real difference in Mehl et al., arXiv:2010.07168). So a metal's formation energy can be about 0.1 eV too high for each Sn atom, as our fit to measured intermetallics also finds, with a wide scatter. That changes its energy above the hull only where elemental Sn is a competing phase."], "structure": {"cell": {"a": 10.371, "b": 15.044, "c": 13.965}, "sites": [["Ba", "8l", 0.0535, 0.1539, 0], ["Co", "16m", 0.0761, 0.3543, 0.3299], ["Sn", "4a", 0, 0, 0.25], ["Sn", "4b", 0, 0.5, 0.25], ["Sn", "8h", 0, 0.208, 0.25], ["Sn", "8k", 0.25, 0.25, 0.3937], ["Sn", "8l", 0.0139, 0.5963, 0], ["Sn", "16m", 0.1834, 0.3479, 0.1631], ["Sn", "16m", 0.2361, 0.0419, 0.3856]], "relaxed_in": "r²SCAN", "before_relaxation": {"source": "a calculated one from the Materials Project", "space_group": "Cccm", "cell": {"a": 10.224, "b": 15.217, "c": 14.259}, "sites": [["Ba", "8l", 0.0516, 0.1552, 0], ["Co", "16m", 0.0746, 0.3535, 0.3297], ["Sn", "4a", 0, 0, 0.25], ["Sn", "4b", 0, 0.5, 0.25], ["Sn", "8h", 0, 0.206, 0.25], ["Sn", "8k", 0.25, 0.25, 0.3941], ["Sn", "8l", 0.0067, 0.598, 0], ["Sn", "16m", 0.1889, 0.3481, 0.1646], ["Sn", "16m", 0.2363, 0.0418, 0.3852]]}}, "values": {"formation_energy_eV_per_atom": -0.153, "energy_above_hull_meV_per_atom": 37, "cohesive_energy_eV_per_atom": 3.57, "band_gap_eV": 0.0, "states_at_fermi_level_per_eV_per_atom": 0.43, "unenhanced_sommerfeld_coefficient_mJ_per_K2_per_mol_of_atoms": 1.02, "density_g_per_cm3": 7.35, "volume_Å3_per_atom": 24.76, "magnetic_order": "none", "formation_energy_with_spin_orbit_eV_per_atom": -0.152, "band_gap_with_spin_orbit_eV": 0.0, "states_at_fermi_level_with_spin_orbit_per_eV_per_atom": 0.43, "dimensions_of_bonding": 3, "is_polar": false, "nearest_neighbours_Å": {"Co–Sn": 2.55, "Sn–Sn": 2.91, "Ba–Sn": 3.55}, "neighbours": {"Ba": "13 Sn at 3.55 to 3.94 Å [2 more Sn at 4.23 Å]", "Co": "7 Sn at 2.55 to 2.70 Å and 1 Co at 2.73 Å", "Sn1": "6 Sn (2 at 3.13 and 4 at 3.16 Å)", "Sn2": "4 Co at 2.58 Å and 8 Sn (4 at 3.21 and 4 at 3.39 Å)", "Sn3": "2 Co at 2.59 Å (64° apart), 7 Sn at 3.09 to 3.60 Å and 2 Ba at 3.63 Å", "Sn4": "2 Co at 2.55 Å (139° apart), 9 Sn at 2.97 to 3.68 Å and 2 Ba at 3.77 Å", "Sn5": "2 Co at 2.57 Å (135° apart), 5 Sn (1 at 2.91, 2 at 3.15 and 2 at 3.17 Å) and 1 Ba at 3.82 Å [4 more Sn at 3.68 to 3.78 Å]", "Sn6": "2 Co at 2.58 and 2.70 Å (62° apart), 8 Sn at 3.09 to 3.62 Å and 2 Ba at 3.55 and 3.94 Å", "Sn7": "1 Co at 2.61 Å, 7 Sn at 3.11 to 3.62 Å and 2 Ba at 3.80 and 3.85 Å"}, "lowest_mixture_of_other_formulas": [{"formula": "Sn", "share_of_atoms": 0.545}, {"formula": "BaSn2", "space_group": "P-3m1", "share_of_atoms": 0.273, "formation_energy_eV_per_atom": -0.696, "structure_is_from": "the Materials Project"}, {"formula": "Co", "share_of_atoms": 0.182}], "energy_above_that_mixture_meV_per_atom": 37}, "notes_on_the_results": {"notes": ["The formation energy is relative to bcc Ba, ferromagnetic fcc Co (lower in r²SCAN than its usual form) and grey Sn.", "The relaxed crystal is itself among the listed phases, one from the Materials Project, and the Materials Project or the COD lists a sample in its space group.", "No lower state came from starting with parallel or opposed spins."]}, "run_times": {"relaxation_and_ground_state": ["The learned potential PET-OMat, first guess at the structure, which DFT may not use (44 atoms): 11 s on 4 vCPUs (AMD EPYC).", "r²SCAN single point, 13 runs: from 20 s (44 atoms, 32 k-points, light settings) to 1.8 min (88 atoms, 16 k-points, spin-polarised, light settings) on 16 vCPUs (AMD EPYC), summing to 12 min.", "r²SCAN relaxation (44 atoms, 48 k-points, 6 steps): 60 s on 16 vCPUs (AMD EPYC).", "r²SCAN single point with band energies (44 atoms, 48 k-points, bands at 63 k-points): 86 s on 16 vCPUs (AMD EPYC).", "r²SCAN single point with density of states (44 atoms, 24 k-points, 192-point k-mesh for the density of states): 62 s on 16 vCPUs (AMD EPYC).", "r²SCAN+SOC single point with density of states (44 atoms, 24 k-points, 192-point k-mesh for the density of states): 3.6 min on 16 vCPUs (AMD EPYC).", "Together these used 5.0 vCPU-hours."]}}